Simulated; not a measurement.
{"formula": "ZnInGaTe2Se2", "space_group": "P1", "property": "effective masses", "method": {"name": "r²SCAN+rVV10 without spin–orbit coupling or phonons, as the bare bands' conductivity masses, averaged over each edge's carriers at 300 K", "program": "The DFT code and BoltzTraP2 26.3.1", "known_error": "In our tests against HSE06 with spin–orbit coupling, r²SCAN's mean masses were 8% off for the electrons of 12 semiconductors and 13% off for the holes of nine, which were mostly too light."}, "notes": ["A carrier's mass is the harmonic mean over directions.", "The distance to the next band is the least at one k-point, among the states within 0.1 eV of the edge.", "Spin–orbit coupling on its heavy atoms can change the masses markedly.", "The remaining notes are on the crystal's structure and ground state.", "The gap in r²SCAN+rVV10 is typically 20 to 30% too narrow, by our tests.", "With spin–orbit coupling a gap in r²SCAN+rVV10 is usually too narrow, so it needn't be nearer the real one than the gap without."], "structure": {"cell": {"a": 5.882, "b": 5.954, "c": 7.055, "alpha": 113.91, "beta": 114.61, "gamma": 89.97}, "sites": [["Zn", "1a", 0, 0, 0], ["In", "1a", 0.5017, 0.4669, 0.0059], ["Ga", "1a", 0.7282, 0.2311, 0.5031], ["Te", "1a", 0.1091, 0.6143, 0.7198], ["Te", "1a", 0.9141, 0.8721, 0.2844], ["Se", "1a", 0.364, 0.3589, 0.2714], ["Se", "1a", 0.6174, 0.0844, 0.7354]], "relaxed_in": "r²SCAN+rVV10", "starting_structure": "a calculated one from the Open Quantum Materials Database"}, "values": {"electron_mass_mₑ": 0.17, "electron_masses_by_direction_mₑ": {"at 18° from [01−1]": 0.14, "at 23° from [1−10]": 0.15, "at 15° from the normal to the ab plane": 0.25}, "electron_density_of_states_mass_mₑ": 0.16, "effective_density_of_conduction_states_at_300_K_per_cm3": 1.6e+18, "conduction_bottom_at": "Γ", "distance_to_the_next_conduction_band_eV": 0.88, "hole_mass_mₑ": 0.61, "hole_masses_by_direction_mₑ": {"at 19° from c": 0.25, "at 16° from a": 1.3, "at 18° from the normal to the ac plane": 5.1}, "hole_density_of_states_mass_mₑ": 1.8, "effective_density_of_valence_states_at_300_K_per_cm3": 6.3e+19, "valence_top_at": "Γ", "distance_to_the_next_valence_band_eV": 0.04}, "ground_state": {"method": "r²SCAN+rVV10", "program": "dft", "energy_above_hull_meV_per_atom": 28, "magnetic_order": "none"}, "run_times": {"this_property": ["r²SCAN+rVV10 single point with band energies, 5 runs (7 atoms, 4×4×4 k-mesh): from 13 s (bands at 299 k-points) to 17 s (bands at 320 k-points) on 16 vCPUs (AMD EPYC), summing to 73 s.", "r²SCAN+rVV10 single point with band energies (7 atoms, 4×4×4 k-mesh, bands at 1 k-point): 11 s on 4 vCPUs (AMD EPYC).", "BoltzTraP2, band interpolation and Boltzmann transport (7 atoms, 4 bands, 676 irreducible k-points): 12 s on 4 vCPUs (AMD EPYC).", "Together these used 21 vCPU-minutes."]}}